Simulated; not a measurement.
{"formula": "Rb2PuO4", "space_group": "I4/mmm", "property": "magnetic ground state among collinear orders", "method": {"name": "r²SCAN+U (U = 1 eV on Pu)", "program": "dft", "known_error": "Our tests don't give its error for the magnetic order of a compound of Np or Pu, and it can choose the wrong order, or give one to a crystal that really has none."}, "notes": ["The moments are spins alone, and a site's is that within a sphere whose radius is about 0.4 of its atom's shortest bond.", "A label such as O2 counts that element's sites, in the structure's order.", "The values with spin–orbit coupling rest on a further run, with no atom moved and the spins started along c. All the others leave it out. A small change in an actinide's spin doesn't show that the coupling matters little.", "The moments on plutonium are the spins alone, without the orbital moment, which opposes the spin and is usually as large or larger. The real moments on plutonium, and their order, may be quite different, or they may vanish."], "caution": "Some of these results are doubtful; see the notes after them.", "structure": {"cell": {"a": 4.361, "c": 13.718}, "sites": [["Rb", "4e", 0, 0, 0.3509], ["Pu", "2a", 0, 0, 0], ["O", "4c", 0, 0.5, 0], ["O", "4e", 0, 0, 0.137]], "relaxed_in": "r²SCAN+U (U = 1 eV on Pu)", "starting_structure": "a calculated one from the Materials Project"}, "values": {"magnetic_order": "antiferromagnetic", "kind_of_order_is_decided_in_this_method": true, "net_moment_μB_per_formula_unit": 0.0, "site_moments_μB": {"Pu": [1.87, -1.87], "O2": [0.11, -0.11]}, "with_spin_orbit": {"sizes_of_spin_moments_μB": {"Pu": 1.7}}, "without_it_on_the_same_k_points": {"sizes_of_spin_moments_μB": {"Pu": 1.87}}, "list_of_orders": [{"order": "the ground state's order (spins opposed in all of the Pu–Pu pairs at 4.36 Å, none at 6.17 Å and all at 7.50 Å)", "energy_meV_per_magnetic_atom": -15.6}, {"order": "spins opposed in all of the Pu–Pu pairs at 4.36 Å, none at 6.17 Å and none at 7.50 Å", "energy_meV_per_magnetic_atom": -15.5}, {"order": "spins opposed in half of the Pu–Pu pairs at 4.36 Å, half at 6.17 Å and all at 7.50 Å", "energy_meV_per_magnetic_atom": -7.9}, {"order": "spins opposed in half of the Pu–Pu pairs at 4.36 Å, all at 6.17 Å and none at 7.50 Å", "energy_meV_per_magnetic_atom": -7.6}, {"order": "parallel spins", "energy_meV_per_magnetic_atom": 0}]}, "ground_state": {"method": "r²SCAN+U", "program": "dft", "energy_above_hull_meV_per_atom": 0}, "notes_on_the_results": {"notes": ["By their coarse meshes of k-points, the list's energies can be several meV off.", "Spins are opposed in all of the Pu–Pu pairs at 4.36 Å and in none at 6.17 Å. The spins form alternating (110) layers, 3.1 Å apart. The pairs that O bridges at over 140° are Pu–O–Pu at 4.36 Å (180°), all opposed.", "This is the lowest state found from eight collinear starts. The list's distances and energies, per Pu, are from rougher runs with fewer k-points, on the structure relaxed from parallel spins. With the two compared states relaxed and with the full k-points, this state lies 15.7 meV per Pu below parallel spins. The list leaves out further states, from −7.5 up.", "An order of the f orbitals strains the crystal by up to 0.3% and shifts atoms by up to 0.03 Å, which is averaged out in the structure that is given.", "The electrons with a U may settle in several states, and this is the lowest that a search found in this cell. The orbitals with a U have less symmetry than the starting structure, and the atoms were free to follow. A run that starts from free atoms' orbitals, with high parallel spins, ends instead in a metal. That lies 7 meV per atom above the lowest state that a search of the orbitals finds, with both on a starting guess that a learned potential had relaxed and DFT hadn't."]}}